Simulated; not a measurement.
{"formula": "CsPOS2", "space_group": "Immm", "property": "band gap", "method": {"name": "HSE06, without phonons or spin–orbit coupling, but for the values that name the coupling", "program": "dft", "known_error": "In our tests on crystals other than halides to which it gave 4 to 6 eV, HSE06 missed 14 measured band gaps by 0.4 eV on average, nearly always too narrow, and 28 edges of absorption by as much, either way."}, "structure": {"cell": {"a": 6.91, "b": 9.009, "c": 9.172}, "sites": [["Cs", "4i", 0, 0, 0.2522], ["P", "4g", 0, 0.3643, 0], ["O", "4j", 0.5, 0, 0.3765], ["S", "8n", 0.2434, 0.2539, 0]], "relaxed_in": "r²SCAN+rVV10", "starting_structure": "a calculated one, made by putting other elements into a structure from the Materials Project or the Crystallography Open Database and relaxing it with the learned potential PET-OMat"}, "values": {"band_gap_eV": 4.12, "gap_type": "direct", "valence_top_at": "Γ", "conduction_bottom_at": "Γ", "least_direct_gap_eV": 4.12, "band_gap_with_spin_orbit_eV": 4.12}, "ground_state": {"method": "r²SCAN+rVV10", "program": "dft", "energy_above_hull_meV_per_atom": 42, "band_gap_eV": 3.37, "magnetic_order": "none"}, "notes_on_the_results": {"notes": ["Spin–orbit coupling doesn't change the gap in r²SCAN on this structure, and so is taken not to change HSE06's."]}, "run_times": {"this_property": ["HSE06 single point with band energies (10 atoms, 3×3×3 k-mesh, bands at 2 k-points): 9 s on 16 vCPUs (AMD EPYC).", "r²SCAN single point, 2 runs (10 atoms): 8 s (32 k-points) and 18 s (144 k-points) on 4 vCPUs (Intel Xeon).", "r²SCAN single point with band energies, 2 runs (10 atoms, 32 k-points): 7 s (bands at 4 k-points) and 19 s (bands at 52 k-points) on 4 vCPUs (Intel Xeon).", "r²SCAN+SOC single point with band energies (10 atoms, 32 k-points, with a search for the band edges over many further k-points): 16 s on 16 vCPUs (Intel Xeon).", "Together these used 10 vCPU-minutes.", "Of these, the runs added for a study of the band edges with spin–orbit coupling (methods run: r²SCAN, r²SCAN+SOC) used 7.7 vCPU-minutes.", "A calculation may also rest on runs that weren't added for it."]}}